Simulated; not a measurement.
{"series": "Competing phases: rutile TiO₂ with n times 2 Sc for Ti and 1 O vacancy, in the lowest arrangement found, stress-free", "what_changes": "the share", "about": "These values are gathered from the members' own records, and the series may have further members that aren't given here. A pair of members is compared in the methods that have both. The methods disagree on it if two put it in opposite orders, each by more than any stated margin, and it's otherwise too close to tell if one is within that margin. Signs are counted likewise. A percentage is null where the mean size is within the margin. Agreement between methods doesn't show that they're right.", "quantities": [{"quantity": "the anatase phase's energy over the rutile one's, in meV per formula unit", "methods_and_checks": [{"for": ["n = 0"], "about": "DFT in VASP at 0 K, in small ordered cells, from structures that the learned potential PET-MAD proposed. Each functional has its own relaxations, but for HSE06, which is on the r²SCAN+rVV10 structures. Of the checks against measurements that bear on such cells, r²SCAN+rVV10 passed none and missed 1, as the members' records say. Every method here puts undoped anatase, brookite and α-PbO₂-type TiO₂ below rutile, though all three are measured to lie above it."}, {"for": ["n = 1 in 24 formula units, Ti₂₂Sc₂O₄₇", "n = 1 in 16 formula units, Ti₁₄Sc₂O₃₁", "n = 1 in 12 formula units, Ti₁₀Sc₂O₂₃", "n = 1 in 8 formula units, Ti₆Sc₂O₁₅", "n = 2 in 8 formula units, Ti₄Sc₄O₁₄"], "about": "DFT in VASP at 0 K, in small ordered cells, from structures that the learned potential PET-MAD proposed. Each functional has its own relaxations, but for HSE06, which is on the r²SCAN+rVV10 structures. Of the checks against measurements that bear on such cells, r²SCAN+rVV10 passed none and missed 1, as the members' records say. A doped cell is one arrangement in one shape of cell, either of which can decide the sign of a change. Every method here puts undoped anatase, brookite and α-PbO₂-type TiO₂ below rutile, though all three are measured to lie above it."}], "members": [{"member": "n = 0", "r²SCAN+rVV10": -4.3, "PBEsol": -62.8, "LDA": -34.6, "HSE06": -91.3}, {"member": "n = 1 in 24 formula units, Ti₂₂Sc₂O₄₇", "note": "As the cell repeats, its added Sc atoms form endless rows of sites under 4.7 Å apart.", "r²SCAN+rVV10": -11.5, "PBEsol": -67.5, "LDA": -41.2, "HSE06": -96.1}, {"member": "n = 1 in 16 formula units, Ti₁₄Sc₂O₃₁", "note": "As the cell repeats, its added Sc atoms form endless rows of sites under 4.7 Å apart. ", "r²SCAN+rVV10": 10.5, "PBEsol": -44.7, "LDA": -18.2, "HSE06": -72.7}, {"member": "n = 1 in 12 formula units, Ti₁₀Sc₂O₂₃", "note": "As the cell repeats, its added Sc atoms form endless sheets of sites under 4.7 Å apart. The anatase cell ends in another form in PBEsol than in r²SCAN+rVV10 and the LDA, so their values are for different structures, in which some distances differ by about 1.0 Å or more, even at one volume. HSE06's energy for the anatase cell isn't for the form that r²SCAN+rVV10 kept, but for another of that functional's relaxed forms, which HSE06 puts 5 meV per formula unit lower.", "r²SCAN+rVV10": -23.1, "PBEsol": -76.4, "LDA": -51.9, "HSE06": -108.4}, {"member": "n = 1 in 8 formula units, Ti₆Sc₂O₁₅", "note": "As the cell repeats, its added Sc atoms form endless sheets of sites under 4.7 Å apart. From some starts the learned potential relaxed the anatase cell into another structure, which it put about 76 meV per formula unit lower, so that cell is probably only metastable. The anatase cell may be better seen as another phase, since in r²SCAN+rVV10 1 of its Ti's octahedra has twisted into a trigonal prism. The anatase cell is partly rebuilt, since its framework has 2 bonds that the ideal phase lacks. The anatase cell is at the edge of what counts as that phase, since in r²SCAN+rVV10 and the LDA its bonds or its shape have changed by more than the search itself allowed.", "r²SCAN+rVV10": -35.4, "PBEsol": -40.7, "LDA": -34.5, "HSE06": -23.9}, {"member": "n = 2 in 8 formula units, Ti₄Sc₄O₁₄", "note": "As the cell repeats, its added Sc atoms form an endless network of sites under 4.7 Å apart. From some starts the learned potential relaxed the rutile cell into another structure, which it put about 304 meV per formula unit lower, so that cell is probably only metastable. The anatase cell is partly rebuilt, since its framework has 4 bonds that the ideal phase lacks.", "PBEsol": -307.7}], "agreement": {"margin": 1.5, "all methods": {"on_each_member's_sign": {"agree": 4, "disagree": 1}, "on_each_pair's_order": {"agree": 6, "disagree": 4}}, "r²SCAN+rVV10 against PBEsol": {"on_each_member's_sign": {"agree": 4, "disagree": 1}, "on_each_pair's_order": {"agree": 6, "disagree": 4}, "mean_difference": 45.7, "mean_absolute_difference_as_percent_of_the_mean_size": 78.2, "mean_absolute_difference_in_changes_between_members_as_percent_of_their_mean_size": 115.8}, "LDA against PBEsol": {"on_each_member's_sign": {"agree": 5, "disagree": 0}, "on_each_pair's_order": {"agree": 8, "disagree": 1, "too_close_to_tell": 1}, "mean_difference": 22.3, "mean_absolute_difference_as_percent_of_the_mean_size": 38.2, "mean_absolute_difference_in_changes_between_members_as_percent_of_their_mean_size": 48.8}, "HSE06 against PBEsol": {"on_each_member's_sign": {"agree": 5, "disagree": 0}, "on_each_pair's_order": {"agree": 10, "disagree": 0}, "mean_difference": -20.1, "mean_absolute_difference_as_percent_of_the_mean_size": 45.8, "mean_absolute_difference_in_changes_between_members_as_percent_of_their_mean_size": 104.2}}}, {"quantity": "the brookite phase's energy over the rutile one's, in meV per formula unit", "methods_and_checks": [{"for": ["n = 0"], "about": "DFT in VASP at 0 K, in small ordered cells, from structures that the learned potential PET-MAD proposed. Each functional has its own relaxations, but for HSE06, which is on the r²SCAN+rVV10 structures. Of the checks against measurements that bear on such cells, r²SCAN+rVV10 passed none and missed 1, as the members' records say. Every method here puts undoped anatase, brookite and α-PbO₂-type TiO₂ below rutile, though all three are measured to lie above it."}, {"for": ["n = 1 in 16 formula units, Ti₁₄Sc₂O₃₁", "n = 1 in 8 formula units, Ti₆Sc₂O₁₅", "n = 2 in 8 formula units, Ti₄Sc₄O₁₄"], "about": "DFT in VASP at 0 K, in small ordered cells, from structures that the learned potential PET-MAD proposed. Each functional has its own relaxations, but for HSE06, which is on the r²SCAN+rVV10 structures. Of the checks against measurements that bear on such cells, r²SCAN+rVV10 passed none and missed 1, as the members' records say. A doped cell is one arrangement in one shape of cell, either of which can decide the sign of a change. Every method here puts undoped anatase, brookite and α-PbO₂-type TiO₂ below rutile, though all three are measured to lie above it."}], "members": [{"member": "n = 0", "r²SCAN+rVV10": -15.7, "PBEsol": -41.3, "LDA": -31.4, "HSE06": -40.8}, {"member": "n = 1 in 16 formula units, Ti₁₄Sc₂O₃₁", "note": "As the cell repeats, its added Sc atoms form endless rows of sites under 4.7 Å apart. ", "r²SCAN+rVV10": -16.3, "PBEsol": -42.3, "LDA": -29.7, "HSE06": -46.7}, {"member": "n = 1 in 8 formula units, Ti₆Sc₂O₁₅", "note": "As the cell repeats, its added Sc atoms form endless sheets of sites under 4.7 Å apart. The brookite cell ends in another form in PBEsol than in r²SCAN+rVV10 and the LDA, so their values are for different structures, in which some distances differ by about 1.9 Å or more, even at one volume. HSE06's energy for the brookite cell isn't for the form that r²SCAN+rVV10 kept, but for another of that functional's relaxed forms, which HSE06 puts 23 meV per formula unit lower. ", "r²SCAN+rVV10": 4.2, "PBEsol": -31.3, "LDA": -4.1, "HSE06": -65.1}, {"member": "n = 2 in 8 formula units, Ti₄Sc₄O₁₄", "note": "As the cell repeats, its added Sc atoms form an endless network of sites under 4.7 Å apart. From some starts the learned potential relaxed the rutile cell into another structure, which it put about 304 meV per formula unit lower, so that cell is probably only metastable. From some starts the learned potential relaxed the brookite cell into another structure, which it put about 66 meV per formula unit lower, so that cell is probably only metastable. The brookite cell is partly rebuilt, since its framework has 5 bonds that the ideal phase lacks. The brookite cell is at the edge of what counts as that phase, since in the LDA its bonds or its shape have changed by more than the search itself allowed.", "PBEsol": -207.8}], "agreement": {"margin": 1.5, "all methods": {"on_each_member's_sign": {"agree": 2, "disagree": 1}, "on_each_pair's_order": {"agree": 0, "disagree": 3}}, "r²SCAN+rVV10 against PBEsol": {"on_each_member's_sign": {"agree": 2, "disagree": 1}, "on_each_pair's_order": {"agree": 2, "disagree": 0, "too_close_to_tell": 1}, "mean_difference": 29.0, "mean_absolute_difference_as_percent_of_the_mean_size": 75.8, "mean_absolute_difference_in_changes_between_members_as_percent_of_their_mean_size": 90.0}, "LDA against PBEsol": {"on_each_member's_sign": {"agree": 3, "disagree": 0}, "on_each_pair's_order": {"agree": 2, "disagree": 0, "too_close_to_tell": 1}, "mean_difference": 16.6, "mean_absolute_difference_as_percent_of_the_mean_size": 43.3, "mean_absolute_difference_in_changes_between_members_as_percent_of_their_mean_size": 157.3}, "HSE06 against PBEsol": {"on_each_member's_sign": {"agree": 3, "disagree": 0}, "on_each_pair's_order": {"agree": 0, "disagree": 2, "too_close_to_tell": 1}, "mean_difference": -12.6, "mean_absolute_difference_as_percent_of_the_mean_size": 33.7, "mean_absolute_difference_in_changes_between_members_as_percent_of_their_mean_size": 311.8}}}, {"quantity": "the α-PbO₂-type phase's energy over the rutile one's, in meV per formula unit", "methods_and_checks": [{"for": ["n = 0"], "about": "DFT in VASP at 0 K, in small ordered cells, from structures that the learned potential PET-MAD proposed. Each functional has its own relaxations, but for HSE06, which is on the r²SCAN+rVV10 structures. Of the checks against measurements that bear on such cells, r²SCAN+rVV10 passed none and missed 1, as the members' records say. Every method here puts undoped anatase, brookite and α-PbO₂-type TiO₂ below rutile, though all three are measured to lie above it."}, {"for": ["n = 1 in 16 formula units, Ti₁₄Sc₂O₃₁", "n = 1 in 12 formula units, Ti₁₀Sc₂O₂₃", "n = 1 in 8 formula units, Ti₆Sc₂O₁₅", "n = 2 in 8 formula units, Ti₄Sc₄O₁₄"], "about": "DFT in VASP at 0 K, in small ordered cells, from structures that the learned potential PET-MAD proposed. Each functional has its own relaxations, but for HSE06, which is on the r²SCAN+rVV10 structures. Of the checks against measurements that bear on such cells, r²SCAN+rVV10 passed none and missed 1, as the members' records say. A doped cell is one arrangement in one shape of cell, either of which can decide the sign of a change. Every method here puts undoped anatase, brookite and α-PbO₂-type TiO₂ below rutile, though all three are measured to lie above it."}], "members": [{"member": "n = 0", "r²SCAN+rVV10": -26.6, "PBEsol": -22.4, "LDA": -28.5, "HSE06": -6.2}, {"member": "n = 1 in 16 formula units, Ti₁₄Sc₂O₃₁", "note": "As the cell repeats, its added Sc atoms form endless rows of sites under 4.7 Å apart. ", "r²SCAN+rVV10": 4.4, "PBEsol": 8.7, "LDA": 0.7, "HSE06": 23.6}, {"member": "n = 1 in 12 formula units, Ti₁₀Sc₂O₂₃", "note": "As the cell repeats, its added Sc atoms form endless sheets of sites under 4.7 Å apart. ", "r²SCAN+rVV10": -30.2, "PBEsol": -24.2, "LDA": -34.2, "HSE06": -9.8}, {"member": "n = 1 in 8 formula units, Ti₆Sc₂O₁₅", "note": "As the cell repeats, its added Sc atoms form endless sheets of sites under 4.7 Å apart. The α-PbO₂-type cell is partly rebuilt, since its framework has 6 bonds that the ideal phase lacks. The α-PbO₂-type cell is at the edge of what counts as that phase, since in r²SCAN+rVV10, PBEsol and the LDA its bonds or its shape have changed by more than the search itself allowed.", "r²SCAN+rVV10": -14.9, "PBEsol": -14.4, "LDA": -59.7, "HSE06": 33.5}, {"member": "n = 2 in 8 formula units, Ti₄Sc₄O₁₄", "note": "As the cell repeats, its added Sc atoms form an endless network of sites under 4.7 Å apart. From some starts the learned potential relaxed the rutile cell into another structure, which it put about 304 meV per formula unit lower, so that cell is probably only metastable. From some starts the learned potential relaxed the α-PbO₂-type cell into another structure, which it put about 140 meV per formula unit lower, so that cell is probably only metastable.", "PBEsol": -185.8}], "agreement": {"margin": 1.5, "all methods": {"on_each_member's_sign": {"agree": 2, "disagree": 1, "too_close_to_tell": 1}, "on_each_pair's_order": {"agree": 3, "disagree": 3}}, "r²SCAN+rVV10 against PBEsol": {"on_each_member's_sign": {"agree": 4, "disagree": 0}, "on_each_pair's_order": {"agree": 6, "disagree": 0}, "mean_difference": -3.75, "mean_absolute_difference_as_percent_of_the_mean_size": 21.5, "mean_absolute_difference_in_changes_between_members_as_percent_of_their_mean_size": 15.6}, "LDA against PBEsol": {"on_each_member's_sign": {"agree": 3, "disagree": 0, "too_close_to_tell": 1}, "on_each_pair's_order": {"agree": 4, "disagree": 2}, "mean_difference": -17.4, "mean_absolute_difference_as_percent_of_the_mean_size": 99.6, "mean_absolute_difference_in_changes_between_members_as_percent_of_their_mean_size": 112.1}, "HSE06 against PBEsol": {"on_each_member's_sign": {"agree": 3, "disagree": 1}, "on_each_pair's_order": {"agree": 5, "disagree": 1}, "mean_difference": 23.4, "mean_absolute_difference_as_percent_of_the_mean_size": 134.0, "mean_absolute_difference_in_changes_between_members_as_percent_of_their_mean_size": 95.4}}}]}